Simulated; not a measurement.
{"formula": "SrHAsO4", "space_group": "P2/c", "property": "relaxed structure and formation energy", "method": {"name": "r²SCAN", "program": "dft", "known_error": "On oxides and halides in our tests, it missed measured formation enthalpies by 0.07 eV per atom and volumes by 1% on average. Its competing phases and elements may have used any of our builds. Put on one zero, their energies agreed within 0.13 meV per atom in nine of ten, but about one magnetic run in fifty ended in another state."}, "notes": ["A learned potential took the relaxation's first steps, and DFT finished it. No distortion of lower symmetry was looked for, except any that an order of spins or orbitals brings, so the crystal may be unstable against one.", "The hull is built from a list of measured and predicted phases of these elements, in the same method. Most of those were relaxed by a learned potential and then loosely by DFT, which in a few left the potential's cell as it was.", "A label such as O1 counts that element's sites, in the structure's order.", "Our list of phases has no other structure of this formula, so none was compared.", "The gap in r²SCAN is typically 20 to 30% too narrow, by our tests."], "structure": {"cell": {"a": 4.842, "b": 6.097, "c": 5.928, "beta": 91.49}, "sites": [["Sr", "2e", 0, 0.2419, 0.25], ["H", "2b", 0.5, 0.5, 0], ["As", "2f", 0.5, 0.7842, 0.25], ["O", "4g", 0.2618, 0.0837, 0.5952], ["O", "4g", 0.3144, 0.3948, 0.9172]], "relaxed_in": "r²SCAN", "before_relaxation": {"source": "a calculated one, made by putting other elements into a structure from the Materials Project or the Crystallography Open Database and relaxing it with the learned potential PET-OMat", "space_group": "P2/c", "cell": {"a": 4.962, "b": 6.263, "c": 5.928, "beta": 91.35}, "sites": [["Sr", "2e", 0, 0.2362, 0.25], ["H", "2b", 0.5, 0.5, 0], ["As", "2f", 0.5, 0.7849, 0.25], ["O", "4g", 0.2617, 0.0844, 0.5935], ["O", "4g", 0.3175, 0.3918, 0.9229]]}}, "values": {"formation_energy_eV_per_atom": -2.005, "energy_above_hull_meV_per_atom": 19, "cohesive_energy_eV_per_atom": 4.63, "band_gap_eV": 4.44, "gap_is_direct": true, "least_direct_gap_eV": 4.44, "density_g_per_cm3": 4.32, "volume_Å3_per_atom": 12.49, "magnetic_order": "none", "dimensions_of_bonding": 3, "is_polar": false, "nearest_neighbours_Å": {"H–O": 1.2, "As–O": 1.66, "Sr–O": 2.54}, "neighbours": {"Sr": "8 O at 2.54 to 2.85 Å [SrO₈ square antiprism]", "H": "2 O at 1.20 Å (180° apart)", "As": "4 O (2 at 1.66 and 2 at 1.74 Å) [AsO₄ tetrahedron, angles 102 to 122°]", "O1": "1 As at 1.66 Å and 2 Sr at 2.54 and 2.57 Å", "O2": "1 H at 1.20 Å, 1 As at 1.74 Å and 2 Sr at 2.69 and 2.85 Å"}, "lowest_mixture_of_other_formulas": [{"formula": "Sr5HAs5O18", "space_group": "P2_1/c", "share_of_atoms": 0.592, "formation_energy_eV_per_atom": -2.226, "structure_is_from": "the Materials Project"}, {"formula": "SrHAsO4·H2O", "space_group": "Pbca", "share_of_atoms": 0.408, "formation_energy_eV_per_atom": -1.734, "structure_is_from": "the Materials Project"}], "energy_above_that_mixture_meV_per_atom": 19}, "measured": ["Measured on SrHAsO4 (phase not stated): density 4.035 g/cm³.", "Measured on SrHAsO4 (phase not stated): formation enthalpy -1443 kJ/mol (298.15 K).", "Measured on SrHAsO4 (phase not stated): formation enthalpy -1443 kJ/mol, or -2.137 eV/atom (298.15 K)."], "notes_on_the_results": {"notes": ["Through its 8 O, Sr shares edges with 4 Sr, and corners with 8 As. Through its 4 O, As shares corners with 8 Sr.", "The formation energy is relative to fcc Sr (ferromagnetic in r²SCAN, unlike the real metal; the moments lower that metal by about 8 meV per Sr atom), H₂ molecules, black As (not its usual form) and O₂ molecules.", "No moments survive from a start with parallel spins.", "The band gap is direct, at Γ."]}, "run_times": {"relaxation_and_ground_state": ["r²SCAN single point, 2 runs (14 atoms): 13 s (54 k-points, spin-polarised) and 13 s (210 k-points) on 4 vCPUs (Intel Xeon).", "r²SCAN relaxation (14 atoms, 54 k-points, 6 steps): 12 s on 4 vCPUs (Intel Xeon).", "r²SCAN single point with band energies (14 atoms, 54 k-points, bands at 129 k-points): 9 s on 16 vCPUs (Intel Xeon).", "r²SCAN single point with band energies (14 atoms, 54 k-points, bands at 5 k-points): 10 s on 4 vCPUs (Intel Xeon).", "Together these used 5.6 vCPU-minutes."]}}